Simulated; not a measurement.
{"formula": "Rb2BiMoO4(PO4)", "space_group": "Ibca", "property": "orbital make-up of the electronic states", "method": {"name": "r²SCAN, with Löwdin's projections of the states", "program": "our DFT code", "known_error": "In our tests on 61 crystals, our DFT code and VASP agreed within 0.05 eV on a centre and 1 point on a share nine times in ten, but another choice of orbitals often changes a share by 10 to 60% of itself, and typically moves a centre by 0.1 eV, or by 0.3 for an early metal's d and 0.7 for a metal's p."}, "notes": ["Our DFT code projects the states on free atoms' orbitals, made orthogonal by Löwdin's method, and our own script averages over energy, so counts and shares are approximate.", "A shell's centre is the mean energy of the middle 80% of its filled states, over all its element's atoms, and its marks are the means around their 10% and 90% points. Its count includes its share of the bonds, so a formally empty shell has one too.", "What a shell has below the lowest energy that is counted, as in the 2s bands of N, O and F, is left out, so its count can be short.", "Energies are from the valence-band top, and states are counted down to −12 eV, or −17 for Rb 4p and Bi 6s. A shell may have gaps between its marks, so its centre is a mean and needn't be a level. Weight in a distant band can pull a mark far out, and the centre too.", "The shares of the highest filled and the lowest empty state are means over any states that are degenerate with them. Those within 0.3 eV can differ, since a flatter band nearby can outweigh that state.", "The rest of the states lies in shells that aren't named, such as most elements' outer s, or in no orbital, as between the atoms. Most metals' empty p shells aren't projected on, so their neighbours' counts and shares take in part of that weight.", "These states are calculated without spin–orbit coupling, which would split Bi 6p and Rb 4p.", "The remaining notes are on the crystal's structure and ground state.", "With spin–orbit coupling a gap in r²SCAN is usually too narrow, so it needn't be nearer the real one than the gap without."], "caution": "The crystal's structure or ground state is in some doubt; see the notes after the results.", "structure": {"cell": {"a": 7.096, "b": 12.512, "c": 20.505}, "sites": [["Rb", "16f", 0.0352, 0.0829, 0.1572], ["Bi", "8d", 0.25, 0.3313, 0], ["Mo", "8e", 0, 0.25, 0.3371], ["P", "8d", 0.25, 0.0728, 0], ["O", "16f", 0.0604, 0.1397, 0.7885], ["O", "16f", 0.0814, 0.15, 0.0101], ["O", "16f", 0.2012, 0.2175, 0.3859], ["O", "16f", 0.224, 0.0008, 0.5594]], "relaxed_in": "r²SCAN", "starting_structure": "a calculated one from the Materials Project"}, "values": {"filled_shells": {"Rb 4p": {"electrons_per_atom": 6.0, "centre_eV": -8.71, "lower_mark_eV": -8.9, "upper_mark_eV": -8.6}, "Bi 6s": {"electrons_per_atom": 1.9, "centre_eV": -7.45, "lower_mark_eV": -9.8, "upper_mark_eV": -0.4}, "Bi 6p": {"electrons_per_atom": 1.2, "centre_eV": -4.06, "lower_mark_eV": -6.6, "upper_mark_eV": -1.8}, "Mo 4d": {"electrons_per_atom": 3.5, "centre_eV": -3.76, "lower_mark_eV": -4.4, "upper_mark_eV": -3.3}, "P 3p": {"electrons_per_atom": 1.0, "centre_eV": -4.69, "lower_mark_eV": -5.8, "upper_mark_eV": -2.9}, "O 2p": {"electrons_per_atom": 4.9, "centre_eV": -2.27, "lower_mark_eV": -5.1, "upper_mark_eV": -0.6}}, "shares_within_0.3_eV_of_the_valence_band_top_percent": {"O 2p": 81, "Bi 6s": 14, "Mo 4d": 1, "Bi 6p": 1, "the rest": 3}, "shares_within_0.3_eV_of_the_conduction_band_bottom_percent": {"Mo 4d": 51, "O 2p": 29, "Bi 6p": 11, "the rest": 8}, "shares_of_the_highest_filled_state_percent": {"O 2p": 80, "Bi 6s": 15, "Mo 4d": 1, "Bi 6p": 1, "P 3p": 1, "the rest": 3}, "shares_of_the_lowest_empty_state_percent": {"Mo 4d": 49, "O 2p": 24, "Bi 6p": 17, "P 3p": 1, "the rest": 9}}, "ground_state": {"method": "r²SCAN", "program": "our DFT code", "energy_above_hull_meV_per_atom": 0, "magnetic_order": "none"}, "notes_on_the_results": {"notes": ["The highest energy at which Rb 4p holds most of the states is −8.58 eV, and the next band begins 1.00 eV above that.", "The remaining notes are on the crystal's structure and ground state.", "The ground state's band edges weren't searched for again with spin–orbit coupling, so its gap with that may be too wide.", "Without spin–orbit coupling, a wide gap in r²SCAN of an oxide of Bi is typically within about 10% of the measured edge of absorption."]}, "run_times": {"this_property": ["Our DFT code, r²SCAN single point with density of states (52 atoms, 4×4×4 k-mesh, 9×9×9 k-mesh for the density of states): 7.8 min on 16 vCPUs (Intel Xeon)."]}}